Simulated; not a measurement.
{"series": "S atoms through openings in monolayer h-BN", "what_changes": "the opening", "about": "These values are gathered from the members' own records, and the series may have further members that aren't given here. A pair of members is compared in the methods that have both. The methods disagree on it if two put it in opposite orders, each by more than any stated margin, and it's otherwise too close to tell if one is within that margin. Signs are counted likewise. A percentage is null where the mean size is within the margin. Agreement between methods doesn't show that they're right.", "quantities": [{"quantity": "the barrier for one neutral atom to pass through, from where it lands on the upper face (0 where it falls into the opening; a low one can hide a deep trap, as it leaves out the energy to get away), in eV", "methods_and_checks": ["Plane-wave PAW DFT in VASP 6.6.1, on a neutral, free-standing sheet. r²SCAN+rVV10 (in TaS₂ and NbS₂, rev-vdW-DF2) relaxed the minima and paths, which the learned potential PET-MAD-S 1.6 proposed, and the other functionals are single points at its structures. Energies are static, with no zero-point terms. This kind missed its only measured barrier: r²SCAN+rVV10 gives 4.2 eV for H through flat graphene, four times the 1.0 eV that one lab infers for it (Sun et al., arXiv:1912.09220), perhaps of another process. H's binding to graphene is within 3% of a value inferred from its lifetime on graphite, and Si's bond in graphene's vacancy within 4% of its imaged length. Six of seven observed sites or moments are right. The exception is H on h-BN, which is seen on B in a thin film, and here rests unbonded. Nothing is checked for the chalcogenides, or for a barrier at a defect. The search can miss a lower path or minimum. Two random cases that were searched again, harder and from another seed, gave the same within 1 meV, which is too few to say how often. The cell's size is still untested for atoms. The other functionals are at the main one's lattice constant, so part of their spread is strain. In graphene and h-BN, RPBE gains about 0.8 eV for each Å by which the sheet's bonds lengthen in all, which can be most of a low barrier, and rev-vdW-DF2 a third of that. "], "members": [{"member": "a 21.8° tilt boundary of pentagons and heptagons, with B–B bonds", "note": "In r²SCAN+rVV10 the top lies 1.3 eV over the free atom, so a landed atom leaves the sheet more easily than it passes, unless leaving has as high a barrier, which wasn't calculated. 1 of the proposed minima didn't relax in DFT, and could be lower.", "r²SCAN+rVV10": 4.8, "HSE06+D3(BJ)": 4.87, "rev-vdW-DF2": 4.67, "RPBE+D3(0)": 4.61}, {"member": "a 21.8° tilt boundary of pentagons and heptagons, with N–N bonds", "note": "In r²SCAN+rVV10 the top lies 1.3 eV over the free atom, so a landed atom leaves the sheet more easily than it passes, unless leaving has as high a barrier, which wasn't calculated. ", "r²SCAN+rVV10": 3.65, "HSE06+D3(BJ)": 3.83, "rev-vdW-DF2": 3.42, "RPBE+D3(0)": 3.26}, {"member": "a Stone–Wales defect", "note": "In the atom's deepest minimum the rotated bond has turned back, so the defect is gone, which gains the sheet alone 7.1 eV in r²SCAN+rVV10. So no binding energy is given. In r²SCAN+rVV10 the top lies 2.1 eV under the free atom, so the barrier and any rate are only those of moving between two bound sites, and not of getting free. ", "r²SCAN+rVV10": 1.71, "HSE06+D3(BJ)": 1.51, "rev-vdW-DF2": 2.03, "RPBE+D3(0)": 2.3}, {"member": "no defect", "note": "In r²SCAN+rVV10 the top lies 5.9 eV over the free atom, so a landed atom leaves the sheet more easily than it passes, unless leaving has as high a barrier, which wasn't calculated.", "r²SCAN+rVV10": 6.61, "HSE06+D3(BJ)": 6.89, "rev-vdW-DF2": 6.26, "RPBE+D3(0)": 5.92}, {"member": "a single B vacancy", "note": "In r²SCAN+rVV10 the top lies 3.8 eV under the free atom, so the barrier and any rate are only those of moving between two bound sites, and not of getting free. In r²SCAN+rVV10 the opening holds the atom 5.7 eV more tightly than the perfect sheet's face does, so getting away costs more than passing.", "r²SCAN+rVV10": 2.68, "HSE06+D3(BJ)": 2.65, "rev-vdW-DF2": 2.62, "RPBE+D3(0)": 2.63}, {"member": "a single B vacancy whose 3 rim atoms are replaced by O", "note": "In r²SCAN+rVV10 the top lies 1.7 eV over the free atom, so a landed atom leaves the sheet more easily than it passes, unless leaving has as high a barrier, which wasn't calculated.", "r²SCAN+rVV10": 2.54, "HSE06+D3(BJ)": 2.55, "rev-vdW-DF2": 2.35, "RPBE+D3(0)": 2.25}, {"member": "a single N vacancy", "note": "In r²SCAN+rVV10 the top lies 4.2 eV under the free atom, so the barrier and any rate are only those of moving between two bound sites, and not of getting free. In r²SCAN+rVV10 the opening holds the atom 5.3 eV more tightly than the perfect sheet's face does, so getting away costs more than passing.", "r²SCAN+rVV10": 1.85, "HSE06+D3(BJ)": 1.83, "rev-vdW-DF2": 1.98, "RPBE+D3(0)": 2.12}, {"member": "a divacancy", "note": "In r²SCAN+rVV10 no hump of the path rises 0.02 eV over its highest minimum, so that minimum is given as its top. In r²SCAN+rVV10 the top lies 6.7 eV under the free atom, so the barrier and any rate are only those of moving between two bound sites, and not of getting free. In r²SCAN+rVV10 the opening holds the atom 6.0 eV more tightly than the perfect sheet's face does, so getting away costs more than passing.", "r²SCAN+rVV10": 0.0, "HSE06+D3(BJ)": 0.0, "rev-vdW-DF2": 0.0, "RPBE+D3(0)": 0.0}, {"member": "a four-atom hole (one B and its three neighbours)", "note": "In r²SCAN+rVV10 the top lies 5.1 eV under the free atom, so the barrier and any rate are only those of moving between two bound sites, and not of getting free. In r²SCAN+rVV10 the opening holds the atom 4.8 eV more tightly than the perfect sheet's face does, so getting away costs more than passing. At the top the sheet's bonds are 0.28 Å shorter in all than at the landing. By a fit across our cases, that alone raises RPBE+D3(0)'s value by about 0.2 eV, as the sheet isn't at its own lattice constant, so the spread here isn't that of the fully relaxed methods.", "r²SCAN+rVV10": 0.46, "HSE06+D3(BJ)": 0.35, "rev-vdW-DF2": 0.53, "RPBE+D3(0)": 0.68}, {"member": "a four-atom hole (one N and its three neighbours)", "note": "In r²SCAN+rVV10 no hump of the path rises 0.02 eV over its highest minimum, so that minimum is given as its top. In r²SCAN+rVV10 the top lies 6.7 eV under the free atom, so the barrier and any rate are only those of moving between two bound sites, and not of getting free. In r²SCAN+rVV10 the opening holds the atom 6.0 eV more tightly than the perfect sheet's face does, so getting away costs more than passing.", "r²SCAN+rVV10": 0.0, "HSE06+D3(BJ)": 0.0, "rev-vdW-DF2": 0.0, "RPBE+D3(0)": 0.0}, {"member": "a four-atom hole (one N and its three neighbours) whose 6 rim atoms are replaced by O", "note": "In r²SCAN+rVV10 the top lies 0.6 eV over the free atom, so a landed atom leaves the sheet more easily than it passes, unless leaving has as high a barrier, which wasn't calculated. Another proposed path gave no reliable top, and could be lower. At the top the sheet's bonds are 0.17 Å shorter in all than at the landing. By a fit across our cases, that alone raises RPBE+D3(0)'s value by about 0.1 eV, as the sheet isn't at its own lattice constant, so the spread here isn't that of the fully relaxed methods.", "r²SCAN+rVV10": 0.89, "HSE06+D3(BJ)": 0.98, "rev-vdW-DF2": 0.91, "RPBE+D3(0)": 1.3}, {"member": "a four-atom hole (one N and its three neighbours) whose 6 rim atoms each carry one H", "note": "There is no barrier to give, as no path gave a reliable top."}, {"member": "a six-atom hole (one ring)", "note": "From above the atom relaxes as far as it does from below, so no barrier was found on the way in. What holds it back is the depth of its minimum. In r²SCAN+rVV10 the opening holds the atom 5.2 eV more tightly than the perfect sheet's face does, so getting away costs more than passing.", "r²SCAN+rVV10": 0.0}, {"member": "a six-atom hole (one ring) whose 6 rim atoms each carry one H", "note": "In r²SCAN+rVV10 the top lies 1.0 eV over the free atom, so a landed atom leaves the sheet more easily than it passes, unless leaving has as high a barrier, which wasn't calculated.", "r²SCAN+rVV10": 2.06, "HSE06+D3(BJ)": 2.19, "rev-vdW-DF2": 1.92, "RPBE+D3(0)": 1.78}], "agreement": {"margin": 0.1, "all methods": {"on_each_member's_sign": {"agree": 10, "disagree": 0, "too_close_to_tell": 2}, "on_each_pair's_order": {"agree": 60, "disagree": 3, "too_close_to_tell": 3}}, "HSE06+D3(BJ) against r²SCAN+rVV10": {"on_each_member's_sign": {"agree": 10, "disagree": 0, "too_close_to_tell": 2}, "on_each_pair's_order": {"agree": 64, "disagree": 0, "too_close_to_tell": 2}, "mean_difference": 0.0333, "mean_absolute_difference_as_percent_of_the_mean_size": 4.1, "mean_absolute_difference_in_changes_between_members_as_percent_of_their_mean_size": 6.5}, "rev-vdW-DF2 against r²SCAN+rVV10": {"on_each_member's_sign": {"agree": 10, "disagree": 0, "too_close_to_tell": 2}, "on_each_pair's_order": {"agree": 62, "disagree": 1, "too_close_to_tell": 3}, "mean_difference": -0.0467, "mean_absolute_difference_as_percent_of_the_mean_size": 6.0, "mean_absolute_difference_in_changes_between_members_as_percent_of_their_mean_size": 9.1}, "RPBE+D3(0) against r²SCAN+rVV10": {"on_each_member's_sign": {"agree": 10, "disagree": 0, "too_close_to_tell": 2}, "on_each_pair's_order": {"agree": 61, "disagree": 3, "too_close_to_tell": 2}, "mean_difference": -0.0333, "mean_absolute_difference_as_percent_of_the_mean_size": 12.4, "mean_absolute_difference_in_changes_between_members_as_percent_of_their_mean_size": 18.9}}}, {"quantity": "the atom's binding energy in the deepest minimum that was found at the opening with the sheet's atoms in their places, from the free atom (positive where it binds), in eV", "methods_and_checks": ["Plane-wave PAW DFT in VASP 6.6.1, on a neutral, free-standing sheet. r²SCAN+rVV10 (in TaS₂ and NbS₂, rev-vdW-DF2) relaxed the minima and paths, which the learned potential PET-MAD-S 1.6 proposed, and the other functionals are single points at its structures. Energies are static, with no zero-point terms. This kind missed its only measured barrier: r²SCAN+rVV10 gives 4.2 eV for H through flat graphene, four times the 1.0 eV that one lab infers for it (Sun et al., arXiv:1912.09220), perhaps of another process. H's binding to graphene is within 3% of a value inferred from its lifetime on graphite, and Si's bond in graphene's vacancy within 4% of its imaged length. Six of seven observed sites or moments are right. The exception is H on h-BN, which is seen on B in a thin film, and here rests unbonded. Nothing is checked for the chalcogenides, or for a barrier at a defect. The search can miss a lower path or minimum. Two random cases that were searched again, harder and from another seed, gave the same within 1 meV, which is too few to say how often. The cell's size is still untested for atoms. The other functionals are at the main one's lattice constant, so part of their spread is strain. In graphene and h-BN, RPBE gains about 0.8 eV for each Å by which the sheet's bonds lengthen in all, which can be most of a low barrier, and rev-vdW-DF2 a third of that. "], "members": [{"member": "a 21.8° tilt boundary of pentagons and heptagons, with B–B bonds", "note": "1 of the proposed minima didn't relax in DFT, and could be lower.", "r²SCAN+rVV10": 3.54, "HSE06+D3(BJ)": 3.49, "rev-vdW-DF2": 3.6, "RPBE+D3(0)": 3.51}, {"member": "a 21.8° tilt boundary of pentagons and heptagons, with N–N bonds", "r²SCAN+rVV10": 2.32, "HSE06+D3(BJ)": 2.25, "rev-vdW-DF2": 2.51, "RPBE+D3(0)": 2.41}, {"member": "no defect", "r²SCAN+rVV10": 0.75, "HSE06+D3(BJ)": 0.78, "rev-vdW-DF2": 0.97, "RPBE+D3(0)": 0.72}, {"member": "a single B vacancy", "r²SCAN+rVV10": 6.46, "HSE06+D3(BJ)": 6.8, "rev-vdW-DF2": 6.78, "RPBE+D3(0)": 6.25}, {"member": "a single B vacancy whose 3 rim atoms are replaced by O", "r²SCAN+rVV10": 0.79, "HSE06+D3(BJ)": 0.83, "rev-vdW-DF2": 1.01, "RPBE+D3(0)": 0.74}, {"member": "a single N vacancy", "r²SCAN+rVV10": 6.01, "HSE06+D3(BJ)": 6.18, "rev-vdW-DF2": 5.93, "RPBE+D3(0)": 5.57}, {"member": "a divacancy", "r²SCAN+rVV10": 6.74, "HSE06+D3(BJ)": 6.88, "rev-vdW-DF2": 6.39, "RPBE+D3(0)": 5.89}, {"member": "a four-atom hole (one B and its three neighbours)", "r²SCAN+rVV10": 5.53, "HSE06+D3(BJ)": 5.61, "rev-vdW-DF2": 5.34, "RPBE+D3(0)": 5.01}, {"member": "a four-atom hole (one N and its three neighbours)", "r²SCAN+rVV10": 6.76, "HSE06+D3(BJ)": 6.77, "rev-vdW-DF2": 5.79, "RPBE+D3(0)": 5.21}, {"member": "a four-atom hole (one N and its three neighbours) whose 6 rim atoms are replaced by O", "note": "Another proposed path gave no reliable top, and could be lower.", "r²SCAN+rVV10": 0.24, "HSE06+D3(BJ)": 0.21, "rev-vdW-DF2": 0.24, "RPBE+D3(0)": 0.2}, {"member": "a four-atom hole (one N and its three neighbours) whose 6 rim atoms each carry one H", "r²SCAN+rVV10": 1.14, "HSE06+D3(BJ)": 1.18, "rev-vdW-DF2": 1.36, "RPBE+D3(0)": 1.12}, {"member": "a six-atom hole (one ring)", "r²SCAN+rVV10": 5.9, "HSE06+D3(BJ)": 5.99, "rev-vdW-DF2": 6.07, "RPBE+D3(0)": 5.77}, {"member": "a six-atom hole (one ring) whose 6 rim atoms each carry one H", "note": "In r²SCAN+rVV10 a minimum with an atom of the sheet out of its place lies 2.33 eV deeper.", "r²SCAN+rVV10": 1.09, "HSE06+D3(BJ)": 1.12, "rev-vdW-DF2": 1.33, "RPBE+D3(0)": 1.16}], "agreement": {"margin": 0.1, "all methods": {"on_each_member's_sign": {"agree": 13, "disagree": 0}, "on_each_pair's_order": {"agree": 70, "disagree": 5, "too_close_to_tell": 3}}, "HSE06+D3(BJ) against r²SCAN+rVV10": {"on_each_member's_sign": {"agree": 13, "disagree": 0}, "on_each_pair's_order": {"agree": 73, "disagree": 0, "too_close_to_tell": 5}, "mean_difference": 0.0631, "mean_absolute_difference_as_percent_of_the_mean_size": 2.4, "mean_absolute_difference_in_changes_between_members_as_percent_of_their_mean_size": 3.8}, "rev-vdW-DF2 against r²SCAN+rVV10": {"on_each_member's_sign": {"agree": 13, "disagree": 0}, "on_each_pair's_order": {"agree": 70, "disagree": 5, "too_close_to_tell": 3}, "mean_difference": 0.00385, "mean_absolute_difference_as_percent_of_the_mean_size": 6.8, "mean_absolute_difference_in_changes_between_members_as_percent_of_their_mean_size": 11.6}, "RPBE+D3(0) against r²SCAN+rVV10": {"on_each_member's_sign": {"agree": 13, "disagree": 0}, "on_each_pair's_order": {"agree": 70, "disagree": 5, "too_close_to_tell": 3}, "mean_difference": -0.285, "mean_absolute_difference_as_percent_of_the_mean_size": 8.5, "mean_absolute_difference_in_changes_between_members_as_percent_of_their_mean_size": 15.2}}}]}